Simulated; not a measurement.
{"guest": "Si", "face": "Ni(111)", "about": "Si on the face and between the atoms under it. That bears on whether it gathers at the face of a growing film of Ni, or is buried in it.", "coverage": "1 Si atom in the cell, or 2.1 on each nm²", "method": "Plane-wave PAW DFT in VASP 6.6.1, with its usual datasets at 450 eV. rev-vdW-DF2 made the structures, from the proposals of the learned potential PET-MAD. RPBE, BEEF-vdW and r²SCAN+rVV10 are single points on those, with all lengths scaled to each one's own lattice. The face is an ideal one, in a small cell with no other defect, and energies are electronic unless they say otherwise. The slab is Ni54, 10.1 Å thick with its lowest 18 atoms held, in a cell of 0.48 nm² by 23.6 Å. Its k-mesh is 3×3 for structures and 5×5 for energies, which are extrapolated from a Gaussian smearing of 0.2 eV, and have a dipole correction. The slab is a ferromagnet in every run, and rev-vdW-DF2's nonlocal term has its form for spin. Against rev-vdW-DF2's, lengths are +1.8% in RPBE, +1.2% in BEEF-vdW, -0.6% in r²SCAN+rVV10. A depth is measured from the surface that a ball of radius 4 Å traces as it rolls over the film's nuclei. An atom is on the face where that is negative, shallow down to 2.15 Å, and deep from there to 4.3 Å.", "search": "PET-MAD relaxed 53 starts of the atom, on the face and under it, and found 4 minima that leave the other atoms on their sites. DFT relaxed the lowest few of each zone, and also started in up to three shallow holes where PET-MAD has no minimum. A zone's state is the lowest that ended there. Any structure in which whole planes of the film had slid was set aside, even if lower, since these values are for the unfaulted film.", "known_errors": ["Our check against measurements, mostly quoted ones, had only lone atoms in pure metals, with no halogen and only two on a lattice site. It added the interstitials' zero-point energies. For the deepest H's energy against the enthalpy of solution in the bulk, in 14 cases (H), rev-vdW-DF2 was off by a mean 0.11 eV (24% of their mean size), and by 21% in the changes between them, which met our mark. The first figure is 42% in RPBE, 52% in BEEF-vdW and 23% in r²SCAN+rVV10. For the face's state against the deepest, beside the enthalpy of segregation, in 15 cases (C, S, Si and H), rev-vdW-DF2 was off by a mean 0.29 eV (23% of their mean size), and by 56% in the changes between them, which missed our mark. The first figure is 25% in RPBE, 25% in BEEF-vdW and 30% in r²SCAN+rVV10. Those on a lattice site were off by 0.70 eV (50%) and 0.75 eV (79%), against measurements that we had marked beforehand as weak.", "In random samples, the differences between a case's states and tops moved by a mean 0.01 eV (1% of their mean size) and at most 0.10 eV, in 174 cases, with two more k-points each way in rev-vdW-DF2. Lone atoms' formation energies then moved by a mean 0.01 eV (1% of their mean size) and at most 0.14 eV, in 171 cases. The Bader charges' grid wasn't tested.", "Our DFT code, a second code with its own datasets, differed on the energies between states and tops by a mean 0.02 eV (1% of their mean size) and at most 0.14 eV, in 122 cases, and in r²SCAN+rVV10 by a mean 0.02 eV (1% of their mean size) and at most 0.15 eV, in 122 cases. It didn't repeat the formation energies.", "On lattice sites, a larger slab moved those differences in rev-vdW-DF2 by a mean 0.11 eV (13% of their mean size) and at most 0.53 eV, in 18 cases, and the formation energies by a mean 0.09 eV (5% of their mean size) and at most 0.59 eV, in 20 cases.", "Between the atoms, a larger slab moved those differences in rev-vdW-DF2 by a mean 0.08 eV (4% of their mean size) and at most 0.37 eV, in 9 cases, and the formation energies by a mean 0.05 eV (4% of their mean size) and at most 0.20 eV, in 9 cases.", "With three times the starts, on the same potential, 1 of 119 states and 1 of 15 tops were new or over 0.05 eV lower."], "states": {"on the face": {"formation_energy_eV": {"from": "solid Si", "rev-vdW-DF2": -0.61, "RPBE": -0.45, "BEEF-vdW": -0.42, "r²SCAN+rVV10": -0.43, "range": "0.19 eV, 40% of their mean size", "signs": "agree"}, "in_rev-vdW-DF2": {"depth_Å": -1.93, "height_over_the_clean_face's_outermost_atoms_Å": 1.69, "nearest_neighbours_Å": {"Ni": [2.22, 2.22, 2.22]}, "bader_charge_e": 0.57, "largest_move_of_a_film_atom_Å": 0.06, "strain_energy_of_the_film_without_its_guests_on_the_structures_mesh_eV": 0.05, "change_of_the_cell's_moment_μB": -1.4, "wavenumbers_cm-1": "171 174 336", "it_and_its_neighbours_Å": "Si 0.00 0.00 1.69; Ni 0.00 1.47 0.03; Ni 1.27 -0.74 0.03; Ni -1.28 -0.74 0.03"}}, "shallow": "No minimum was found that leaves the other atoms on their sites. DFT's starts there ended 3 with one of the film's atoms moved by over 1.5 Å. The lowest structure at that depth, with one of the film's atoms moved by over 1.5 Å, lies -0.13 eV from the state on the face, in rev-vdW-DF2 on the structures' mesh.", "deep": "No minimum was found that leaves the other atoms on their sites. DFT's starts there ended 2 with one of the film's atoms moved by over 1.5 Å. The lowest structure at that depth, with one of the film's atoms moved by over 1.5 Å, lies +0.14 eV from the state on the face, in rev-vdW-DF2 on the structures' mesh."}, "run_times": ["rev-vdW-DF2 single points on a crystal at several volumes in VASP, 2 runs (1 to 2 atoms): 356 to 395 s each on 16 vCPUs (AMD EPYC).", "RPBE single points on a crystal at several volumes in VASP, 2 runs (1 to 2 atoms): 23 to 41 s each on 16 vCPUs (AMD EPYC).", "BEEF-vdW single points on a crystal at several volumes in VASP, 2 runs (1 to 2 atoms): 380 to 395 s each on 16 vCPUs (AMD EPYC).", "r²SCAN+rVV10 single points on a crystal at several volumes in VASP, 2 runs (1 to 2 atoms): 106 to 367 s each on 16 vCPUs (AMD EPYC).", "a search with the learned potential PET-MAD, 3 runs (54 to 55 atoms): 26 to 370 s each on 16 vCPUs (AMD EPYC, Intel Xeon).", "rev-vdW-DF2 relaxation of a slab in VASP, with the learned potential PET-MAD choosing the steps, 10 runs (54 to 55 atoms): 1,808 to 5,987 s each on 16 vCPUs (AMD EPYC, Intel Xeon).", "rev-vdW-DF2 single point on a slab in VASP, with Bader's charges by critic2, 3 runs (54 to 55 atoms): 2,511 to 4,289 s each on 16 vCPUs (AMD EPYC).", "RPBE, BEEF-vdW and r²SCAN+rVV10 single points on a slab in VASP, 2 runs (54 to 55 atoms): 14,018 to 14,518 s each on 16 vCPUs (AMD EPYC).", "rev-vdW-DF2 test for spin, force constants of a guest, and single point without it in VASP (55 atoms): 3,161 s on 16 vCPUs (Intel Xeon)."]}